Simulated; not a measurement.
{"formula": "Mg2SiO4", "space_group": "Imma", "property": "point defect", "of": {"defect": "interstitial H"}, "method": {"name": "DD-RSH-CAM supercell at one k-point, with the atoms held where r²SCAN left them after a search in PBEsol, and corrected for its size", "program": "VASP 6.6.1, with our DFT code for the band gap and the permittivities, and pydefect 0.10.1 for the correction", "known_error": "Hydrogen's levels were 0.13 eV from measured ones on average in eight semiconductors, though in wide gaps it came out deep where a shallow state is also seen."}, "notes": ["Charges from +1 to −1 were calculated, in a supercell of 112 atoms whose images lie 10.0 Å apart. There, at one mean-value k-point, away from Γ, VASP relaxed eleven defect structures with PBEsol, and then, with r²SCAN, the best at each charge that the defect held. A relaxation stops, often at its first step in the second functional, once it is predicted to gain under 4 meV more in the first or 8 meV in the second, and that gain is counted. One that runs out of steps may have up to 50 meV left. The size correction (after Kumagai and Oba) uses a static permittivity of 7.4 to 7.9 by axis.", "VASP then ran DD-RSH-CAM on four of the defect's structures and on the perfect cell, with the atoms held. Those are the states that were stable in r²SCAN or might become so, and the hybrid hasn't tested any other charge. The valence-band top is the perfect cell's highest level, moved by r²SCAN's step from its k-point to the true top, and the gap of 8.8 eV is DD-RSH-CAM's by our DFT code. DD-RSH-CAM's share of exact exchange falls from 100% at short range to 35% at long range, which is the inverse of the crystal's electronic permittivity, and is half way between at 0.3 Å.", "Only its likeliest places were calculated, so a lower one may have been missed. Only the nearest neighbours are listed, so longer bonds may be left out.", "In our tests on nine oxides of Zn, Cd or main-group metals, DD-RSH-CAM's gap was always wider than the measured one, by 0.7 eV on average. So this gap may be too wide, and levels may lie nearer one edge or both than is given.", "The remaining notes are on the crystal's structure and ground state.", "The measured crystal that matches it was made under high pressure, and may be only metastable at normal pressure.", "A real form can lie above another if it is made at high pressure or temperature. DFT can also misrank two forms, as r²SCAN puts rutile above anatase, and hcp Co above bcc.", "The gap in r²SCAN is typically 20 to 30% too narrow, by our tests."], "structure": {"cell": {"a": 5.7, "b": 11.439, "c": 8.248}, "sites": [["Mg", "4a", 0, 0, 0], ["Mg", "4e", 0, 0.25, 0.0289], ["Mg", "8g", 0.25, 0.6275, 0.25], ["Si", "8h", 0, 0.1198, 0.3831], ["O", "4e", 0, 0.25, 0.2828], ["O", "4e", 0, 0.25, 0.7826], ["O", "8h", 0, 0.0098, 0.2553], ["O", "16j", 0.239, 0.1227, 0.4926]], "relaxed_in": "r²SCAN", "starting_structure": "a measured one from the Crystallography Open Database"}, "values": {"host_band_gap_eV": 8.85, "stable_charges": [1, -1], "transition_levels": [{"charges": "+1/-1", "above_valence_band_eV": 6.27, "below_conduction_band_eV": 2.57}]}, "ground_state": {"method": "r²SCAN", "program": "our DFT code", "energy_above_hull_meV_per_atom": 38, "magnetic_order": "none"}, "notes_on_the_results": {"notes": ["As the Fermi level rises through the gap, the defect's charge goes from +1 to −1. (+1/−1) lies 6.27 eV above the valence-band top and 2.57 eV below the conduction-band bottom. It takes more than one electron at once (negative U), and there the charge 0 lies 1.91 eV higher.", "Counting from the valence-band top, the study from r²SCAN's energies, in HSE06's gap of 6.6 eV, has (+1/−1) at 4.62 eV. That puts (+1/−1) 2.01 eV below HSE06's conduction-band bottom.", "At a charge of +1, it has 1 O at 0.99 Å. At a charge of −1, it has 2 Si at 1.51 Å.", "The remaining notes are on the crystal's structure and ground state.", "The crystal lies 38 meV per atom above another structure of this formula, a measured one (COD 9014297) in space group Pnma."]}, "run_times": {"this_property": ["Our DFT code, r²SCAN DFPT permittivity and Born charges with their ground state (28 atoms, 32 k-points, further k-points of its own for the field's response): 10 s on 16 vCPUs (AMD EPYC).", "Our DFT code, RPA@r²SCAN dielectric matrix at one q-point with its ground state (28 atoms, 3 k-points, 1,122 empty bands, 150 eV screening cutoff): 27 s on 16 vCPUs (AMD EPYC).", "Our DFT code, DD-RSH-CAM single point (28 atoms, 32 k-points): 57 s on 16 vCPUs (AMD EPYC).", "Our DFT code, r²SCAN single point (28 atoms, 32 k-points): 9 s on 4 vCPUs (Intel Xeon 6975P-C).", "Our DFT code, HSE06 single point (28 atoms, 32 k-points): 71 s on 16 vCPUs (AMD EPYC).", "Our DFT code, r²SCAN single point with band energies (28 atoms, 75 k-points, bands at 4 k-points): 12 s on 4 vCPUs (Intel Xeon 6975P-C).", "Our DFT code, r²SCAN DFPT Γ-point phonons, permittivity and Born charges with their ground state (28 atoms, 32 k-points, further k-points of its own for the field's response): 82 s on 4 vCPUs (AMD EPYC 9R05).", "pydefect, finite-size charge corrections, 16 runs: 2 to 5 s each on 4 vCPUs (Intel Xeon), summing to 35 s.", "Its runs, timed or not, include those on the perfect crystal, and the semilocal search for the defect's structures."]}}